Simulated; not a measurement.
{"film": "amorphous In–Ga oxide (In:Ga = 1:1)", "defect": "one N in place of an O", "series": "N atoms in place of O in amorphous In–Ga oxide (In:Ga = 1:1), from site to site", "method": "Plane-wave PAW DFT in our DFT code, at the one k-point (¼, ¼, ¼) and at the film's own fixed lattice. r²SCAN found the structures, with the middle of a smooth cutoff at 330 eV in the searches and then at 540 eV. HSE06, DD-PBE0 and HISS are single points at those structures, at 510 eV. DD-PBE0 has 1/ε∞ = 0.275 of exact exchange, by the film's calculated ε∞, and HISS is a double range-separated hybrid. An even number of electrons was relaxed without spin, and then tested for a lower magnetic state in r²SCAN, but not in the hybrids. \"HSE06, relaxed\" is no single point, but has each structure converged again in HSE06. At each charge DFT relaxed starting structures about the site. Where a first round of those gave a form of the wanted sort, with an even number of electrons, a learned potential proposed more. The lowest form of that sort was taken, which needn't be the lowest in the cell. Where hops were searched, it then settled, step by step, into any lower minimum that it reaches with its charge kept, either over less than 0.2 eV or, if that minimum is no hop away, by a way no higher than its lowest hop. The film wasn't annealed about it. At −1 it's the ion N³⁻ at the chosen O's site, or within 2.5 Å of it. At 0 that N has one hole, and at +1 it's bonded to a neighbouring O, wherever the two then lie. A lone N with two holes, or one that is bonded to several O, wasn't searched. A single hole counts as trapped if two atoms have at least 0.45 of its spin in r²SCAN, by Hirshfeld's moments. r²SCAN tends to spread a hole, and to distort the film too little about it. It may find none where a hybrid would, and the hybrids' single points may bind one too weakly. That, or a missed form, would make the correlation energy U too low. A formation energy has the Fermi level at the same method's conduction edge, counts N from ½N₂ and O from ½O₂ at rest, and has Kumagai and Oba's correction for a charge's images. A level (q/q′) is the Fermi level at which those charges' lowest forms tie. Unless they say otherwise, levels are counted from the same method's conduction edge in the perfect cell, with its atoms at rest, so a positive one is in the band. The valence edge is that cell's highest filled level, and a level under it means that the holes would rather be in the band. Two charges' forms may lie at different places, and what is calculated from both then includes the energy of that move. The edges are from a 2×2×2 mesh through Γ. Electrons that spread over more than a quarter of the atoms are the band's, and give no value. Atoms' charges and spins, lengths and harmonic wavenumbers are r²SCAN's, the last with all but the defect's own atoms held. A free energy adds the ideal gases, those atoms' modes and an O₂'s spin states, less the chosen O's three modes for each O of the film that those atoms include or replace, and no other change in the film's vibrations or edges. To see whether the glass itself had relaxed, each of r²SCAN's forms was undone and relaxed, which can miss a gain. A form one hop away wasn't, and may include one. It's the end of a hop that was recorded, and others may end lower. In, Ga and Zn count as bonded to O, F or N within 2.65, 2.35 and 2.5 Å, and to Cl within 0.35 more. Two anions are bonded within 2.1 Å, or 2.3 with Cl. A metal's count of O leaves out an added O₂. Its bond to O is broken or made if it passes that length by 0.15 Å on both sides. Coordinates are in Å from the middle of the defect's anions, or from the O that has most of a lone hole, as are a form's distances to the chosen site and to other forms. The film's change leaves out any atom that is added or taken out, with its bonds.", "film's_making": "The film is modelled by 8 cubic, periodic and stoichiometric cells of 180 atoms, with no surface and no hydrogen of their own. A learned potential cooled each from a melt, at 10 K/ps from 1,900 to 700 K, at no pressure. r²SCAN relaxed the cells to zero pressure, though a cube keeps a shear stress of about 1 GPa, and aged them: it put a vacancy (neutral, and +2) or a proton at each O, or a hydride beside each metal atom, relaxed, undid that and relaxed again, and kept any form that was over 0.04 eV lower with no O–O or metal–metal bond. A wider search can still find lower ones. A sputtered or ALD film isn't made so, and its structure may differ.", "known_errors": "At 30 sites of ten such defects in three compositions, r²SCAN's search was repeated with up to twice the starts and other random shakes. Of their 55 forms, 51 kept their energy within 0.05 eV. The other four differed by 0.3 to 0.5 eV (20 to 35% of r²SCAN's mean gap), two each way, so a search can miss a lower form. In cells four times as large, relaxed again in r²SCAN at the lower cutoff and with no new search, 55 formation energies moved by 0.13 eV, and 39 levels by 0.12 (root mean squares; both about 9% of that gap). Those of charged added O, of two holes and of two trapped electrons moved by up to 0.5. At the same structures, 16 r²SCAN levels differed in VASP by 0.04 eV, and 47 formation energies by 0.08 (root mean squares; 3 and 6% of that gap). From each method's conduction edge, 27 two-electron levels of added O, and of N, F or Cl in an O's place, lay on average 0.60 eV higher in r²SCAN than in the RPA with G₀W₀'s edge, and 0.42 higher in HSE06 (20 and 14% of G₀W₀'s gap). DD-PBE0's and HISS's differed from the RPA's by 2 and 4% of it (root mean squares).", "lab_check": "No energy or level of this defect in an amorphous film was compared with a measurement, so those and their trends with composition are unchecked. In crystals, the enthalpies of making Zn₃N₂, GaN and InN from their metals' oxides and N₂, with O₂ given off, were compared with measured ones, at 298 K and with r²SCAN's harmonic modes. HSE06's were 8% too low (0.39 eV for each N; a root mean square), which misses our bar of 0.2 eV, DD-PBE0's 8%, r²SCAN's 6% and HISS's 3%. HSE06's changes between metals were off by 22% of the measured changes, within our bar of 50%. In crystalline ZnO, the (0/−1) level's depth under the conduction edge was compared with a measured optical threshold. HSE06's was 45% too shallow (0.95 eV), which misses our bar of 0.3 eV, r²SCAN's 72%, DD-PBE0's 30% and HISS's 27%, though a threshold can overstate a level's depth. There HSE06 puts most of the neutral form's hole on N, as is observed. The level's change between oxides is unchecked. HSE06's gap of amorphous InGaZnO₄ is 21% under measured ones, and DD-PBE0's and HISS's are 8 to 9% over.", "cell": {"atoms": "In36 Ga36 O108", "side_Å": 13.14, "film's_density_g/cm³": 6.02}, "site": "cell 1, site 140 (InGa2), an O that was chosen at random, apart from its cell's others", "that_O_in_the_perfect_film": {"its_metals_(and_how_many_O_each_has)": "Ga at 1.84 Å (4 O), Ga at 1.86 Å (4 O), In at 2.08 Å (6 O)", "Bader_charge_e": -1.32, "electron's_potential_energy_over_the_mean_at_O_eV": -0.05, "atoms_within_3.5_Å_of_it_xyz": "O 0.00 0.00 0.00; Ga 1.40 -1.19 0.06; Ga -1.53 -0.92 -0.50; In 0.60 1.96 -0.38; O -0.03 -0.52 2.61; O -2.42 0.46 -1.35; O 0.52 -2.69 0.69; O 2.62 1.10 -0.45; O 0.61 1.36 -2.46; O 1.59 -1.58 -1.82; O -2.15 -1.71 0.99; Ga -0.83 1.12 2.61; O -0.05 2.50 1.63; O -1.29 -1.65 -2.18; In -1.04 0.26 -3.14; Ga -0.72 -2.29 2.31; O 2.96 -1.34 0.93; O -1.13 3.11 -0.85"}, "cell's_gap_eV": {"r²SCAN": 1.6, "HSE06": 2.63, "DD-PBE0": 3.58, "HISS": 3.61, "HSE06, relaxed": 2.66}, "calculated_static_permittivity_in_the_correction": 12.9, "charges": [{"charge": "+1", "starting_structures": "33", "it_is": "N bonded to an O", "bonds": ["O–N at 1.502 Å"], "its_anions": [{"atom": "O", "its_metals_(and_how_many_O_each_has)": "Ga at 1.89 Å (4 O), Ga at 2.05 Å (6 O)", "Bader_charge_e": -0.89}, {"atom": "N", "its_metals_(and_how_many_O_each_has)": "Ga at 1.92 Å (3 O), Ga at 1.96 Å (3 O), In at 2.20 Å (5 O)", "Bader_charge_e": -0.93}], "from_the_chosen_site_Å": 1.15, "film's_change": {"furthest_move": "O by 0.78 Å", "move_over_0.5_Å": "2 O and 1 Ga", "bonds_broken": "2 Ga–O", "bonds_made": "1 Ga–O"}, "atoms_within_3.5_Å_xyz": "O -0.06 -0.12 0.74; N 0.06 0.12 -0.74; Ga 1.51 -1.07 -1.11; Ga -0.83 1.44 1.49; Ga -1.51 -0.69 -1.57; Ga -0.67 -2.05 1.09; In 0.64 2.14 -1.40; O 0.62 -2.56 -0.42; O -2.17 -1.57 -0.15; O 0.00 2.80 0.57; O -2.64 1.31 1.00; O 3.09 -1.21 -0.27; O 1.51 1.21 2.74; O 2.70 1.34 -1.54; O -2.03 -1.30 2.41; O -2.33 0.74 -2.42; O 0.54 -2.17 2.69", "its_own_atoms'_wavenumbers_cm⁻¹": [839, 679, 619, 545, 354, 332], "formation_energy_eV": {"r²SCAN": 4.92, "HSE06": 5.02, "DD-PBE0": 5.46, "HISS": 5.71, "HSE06, relaxed": 5.04}, "of_which_the_images'_correction_in_r²SCAN_eV": 0.08, "to_add_for_a_free_energy_eV": {"against": "1 bar of N₂ and 0.2 bar of O₂", "100 °C": -0.06}}, {"charge": "0", "starting_structures": "7, of which 1 shared their charge with a band, or had no bond to hold it", "its_anions": [{"atom": "N", "its_metals_(and_how_many_O_each_has)": "Ga at 1.87 Å (3 O), Ga at 1.90 Å (3 O), In at 2.11 Å (5 O)", "Bader_charge_e": -1.18, "spin": 0.74}], "atoms_with_at_least_0.1_of_the_hole's_spin": [{"atom": "N", "its_metals_(and_how_many_O_each_has)": "Ga at 1.87 Å (3 O), Ga at 1.90 Å (3 O), In at 2.11 Å (5 O)", "Bader_charge_e": -1.18, "spin": 0.74, "is_the_defect's_own_atom": true}], "from_the_chosen_site_Å": 0.05, "film's_change": {"furthest_move": "O by 0.09 Å"}, "atoms_within_3.5_Å_xyz": "N 0.00 0.00 0.00; Ga 1.40 -1.24 0.04; Ga -1.58 -0.91 -0.53; In 0.61 1.98 -0.38; O -0.04 -0.49 2.49; O 0.58 1.34 -2.47; O 0.54 -2.75 0.69; O -2.49 0.45 -1.40; O 1.57 -1.59 -1.85; O 2.66 1.14 -0.50; O -2.19 -1.74 0.95; Ga -0.85 1.16 2.58; O -0.06 2.55 1.63; O -1.31 -1.64 -2.21; Ga -0.75 -2.30 2.25; In -1.07 0.26 -3.19; O 2.99 -1.36 0.87; O -1.14 3.11 -0.88", "formation_energy_eV": {"r²SCAN": 4.54, "HSE06": 4.61, "DD-PBE0": 4.62, "HISS": 4.7, "HSE06, relaxed": 4.62}}, {"charge": "−1", "starting_structures": "23", "it_is": "a nitride ion", "its_anions": [{"atom": "N", "its_metals_(and_how_many_O_each_has)": "Ga at 1.87 Å (3 O), Ga at 1.88 Å (3 O), In at 2.07 Å (5 O), Ga at 2.22 Å (4 O)", "Bader_charge_e": -1.61}], "from_the_chosen_site_Å": 0.42, "film's_change": {"furthest_move": "O by 0.49 Å", "bonds_broken": "1 Ga–O", "bonds_made": "1 In–O"}, "atoms_within_3.5_Å_xyz": "N 0.00 0.00 0.00; Ga -1.42 -0.94 -0.77; Ga 1.39 -1.25 -0.17; In 0.65 1.82 -0.74; Ga -0.62 0.83 1.96; O 0.02 -0.81 2.50; O -0.05 2.48 1.25; O -2.11 -1.87 0.65; O 0.61 -2.85 0.42; O -2.44 0.31 -1.72; O 2.76 0.96 -0.83; O 0.66 1.21 -2.83; O 1.63 -1.71 -2.10; O -2.55 0.83 1.78; O -1.20 -1.74 -2.45; Ga -0.67 -2.51 1.97; O -1.09 2.95 -1.27; O 3.03 -1.51 0.56", "its_own_atoms'_wavenumbers_cm⁻¹": [734, 650, 463], "highest_filled_Kohn–Sham_level,_where_it's_over_the_valence_edge_and_lies_at_the_defect,_from_the_conduction_edge_eV": {"r²SCAN": -0.9, "HSE06": -1.79, "DD-PBE0": -2.69, "HISS": -2.6, "HSE06, relaxed": -1.85}, "formation_energy_eV": {"r²SCAN": 4.38, "HSE06": 4.16, "DD-PBE0": 3.8, "HISS": 4.02, "HSE06, relaxed": 4.13}, "of_which_the_images'_correction_in_r²SCAN_eV": 0.1, "to_add_for_a_free_energy_eV": {"against": "1 bar of N₂ and 0.2 bar of O₂", "100 °C": -0.05}}], "between_the_charges'_forms_in_r²SCAN_Å": {"+1 and 0": 1.1, "+1 and −1": 0.8, "0 and −1": 0.4}, "levels_from_the_conduction_edge_eV": {"(+1/−1)": {"r²SCAN": -0.27, "HSE06": -0.43, "DD-PBE0": -0.83, "HISS": -0.85, "HSE06, relaxed": -0.45}, "(+1/0)": {"r²SCAN": -0.38, "HSE06": -0.41, "DD-PBE0": -0.85, "HISS": -1.02, "HSE06, relaxed": -0.42}, "(0/−1)": {"r²SCAN": -0.16, "HSE06": -0.44, "DD-PBE0": -0.82, "HISS": -0.68, "HSE06, relaxed": -0.48}}, "those_levels_over_the_valence_edge_eV": {"(+1/−1)": {"r²SCAN": 1.33, "HSE06": 2.21, "DD-PBE0": 2.74, "HISS": 2.76, "HSE06, relaxed": 2.21}, "(+1/0)": {"r²SCAN": 1.22, "HSE06": 2.22, "DD-PBE0": 2.73, "HISS": 2.6, "HSE06, relaxed": 2.24}, "(0/−1)": {"r²SCAN": 1.44, "HSE06": 2.19, "DD-PBE0": 2.76, "HISS": 2.93, "HSE06, relaxed": 2.18}}, "correlation_energy_U,_the_second_electron's_level_less_the_first's_eV": {"r²SCAN": 0.22, "HSE06": -0.03, "DD-PBE0": 0.03, "HISS": 0.33, "HSE06, relaxed": -0.06}, "stablest_of_these_charges_at_the_conduction_edge,_before_any_hop": {"r²SCAN": "−1", "HSE06": "−1", "DD-PBE0": "−1", "HISS": "−1", "HSE06, relaxed": "−1"}, "those_methods_agree_on_it": true, "formation_energy_of_this_site's_bare_vacancy,_before_any_settling_elsewhere,_by_charge_eV": {"+2": {"r²SCAN": 2.71, "HSE06": 2.83, "DD-PBE0": 3.65, "HISS": 3.81, "HSE06, relaxed": 2.9}, "0": {"r²SCAN": 3.79, "HSE06": 3.61, "DD-PBE0": 3.7, "HISS": 4.13, "HSE06, relaxed": 3.61}}, "energy_of_filling_it_from_½N₂,_with_electrons_at_the_conduction_edge_eV": {"from charge 0 to −1": {"r²SCAN": 0.58, "HSE06": 0.55, "DD-PBE0": 0.1, "HISS": -0.12, "HSE06, relaxed": 0.52}, "from charge +2 to −1": {"r²SCAN": 1.67, "HSE06": 1.33, "DD-PBE0": 0.15, "HISS": 0.21, "HSE06, relaxed": 1.23}}, "note_on_the_runs": "A run of rough relaxations has up to four, with the time of all and the steps of the longest.", "run_times": ["rough r²SCAN relaxations of a search, in our DFT code, 32 runs (180 atoms): 107 to 2,179 s each on 4 vCPUs (AMD EPYC, Intel Xeon).", "relaxations with a learned potential, and not DFT, 2 runs (180 atoms): 4 to 5 s each on one shared H100.", "r²SCAN relaxation and single point, in our DFT code, 4 runs (180 atoms): 392 to 945 s each on 8 vCPUs (Intel Xeon).", "single points in HSE06, DD-PBE0, HISS, with the search for lower states, in our DFT code, 2 runs (180 atoms): 42 to 50 s each on one H100.", "HSE06 relaxation and single point, in our DFT code, 2 runs (180 atoms): 25 to 29 s each on one H100.", "r²SCAN force constants by finite differences, in our DFT code, 3 runs (180 atoms): 246 to 1,070 s each on 8 vCPUs (AMD EPYC, Intel Xeon).", "single points in HSE06, DD-PBE0, HISS, with the search for lower states, in our DFT code (180 atoms): 9,334 s on 16 vCPUs (Intel Xeon).", "HSE06 relaxation and single point, in our DFT code (180 atoms): 2,358 s on 16 vCPUs (Intel Xeon).", "the molecule N₂ in each method, with its modes, in our DFT code (2 atoms): 189 s on 8 vCPUs (AMD EPYC).", "the molecule O₂ in each method, in our DFT code (2 atoms): 256 s on 8 vCPUs (AMD EPYC).", "rough r²SCAN relaxations of a search, in our DFT code (180 atoms): 9 s on one H200.", "r²SCAN relaxation and single point, in our DFT code (180 atoms): 14 s on one H200.", "single points in HSE06, DD-PBE0, HISS, with the search for lower states, in our DFT code (180 atoms): 38 s on one H200.", "HSE06 relaxation and single point, in our DFT code (180 atoms): 20 s on one H200.", "single points in r²SCAN, HSE06, DD-PBE0, HISS, with the search for lower states, in our DFT code (180 atoms): 132 s on one H200.", "single points in HSE06, with the search for lower states, in our DFT code (180 atoms): 41 s on one H200."]}